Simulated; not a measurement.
{"formula": "Hg2CdS3", "space_group": "Cc", "property": "phonon spectrum", "method": {"name": "harmonic phonons by finite displacements in r²SCAN+rVV10", "program": "The DFT code for the forces and phonopy 4.13 for the interpolation, with our own scripts for the force constants and sums", "known_error": "In our tests of r²SCAN on insulators without moments, the highest optical frequency at Γ, without any longitudinal shift, was typically 1.3% from the measured one (91 crystals) and the entropy at 298 K 1.2% (62), with nine in ten within about 6 and 4%, but one soft polar mode was 30% too low."}, "notes": ["The force constants are from frozen waves at 6 distinct wavevectors, on a superlattice that is at least 14 Å across.", "The LO–TO splitting is from Born charges and ε∞ found by perturbation theory with r²SCAN.", "The sums over the modes are given whether or not the crystal survives to each temperature, and leave out anharmonicity and thermal expansion.", "An instability between the calculated wavevectors could be missed, as could a weak one to a uniform strain.", "The Debye temperature is that of a Debye spectrum with the same mean frequency, and can lie far from the usual one, which rests on the sound waves.", "Wavevectors q are in the reciprocal axes of the conventional cell. After ≡ comes the shortest equivalent one.", "The values leave out spin–orbit coupling."], "caution": "Some of these results are doubtful; see the notes after them.", "structure": {"cell": {"a": 7.2, "b": 12.468, "c": 7.207, "beta": 109.52}, "sites": [["Hg", "4a", 0.0004, 0.0831, -0.0008], ["Hg", "4a", 0, 0.2507, 0.5], ["Cd", "4a", 0.4993, 0.0834, 0.4988], ["S", "4a", 0.3727, 0.4163, 0.1234], ["S", "4a", 0.3766, 0.0818, 0.1264], ["S", "4a", 0.3762, 0.249, 0.624]], "relaxed_in": "r²SCAN+rVV10", "starting_structure": "a calculated one from the Alexandria database"}, "values": {"has_imaginary_modes": false, "highest_frequency_cm-1": 296, "optical_frequencies_at_gamma_cm-1": [19, 21, 22, 26, 32, 33, 40, 43, 47, 52, 98, 103, 104, 108, 118, 190, 193, 193, 228, 229, 245, 251, 259, 261, 266, 270, 275, 275, 287, 288, 289, 289, 296], "frequencies_at_zone_boundary_cm-1": {"q = (1/2, 1/2, 1/2)": [18, 20, 21, 21, 24, 25, 30, 34, 37, 41, 45, 46, 85, 91, 98, 103, 113, 119, 221, 225, 230, 235, 237, 238, 246, 251, 261, 264, 267, 270, 279, 280, 284, 286, 288, 295], "q = (1, 0, 0) ≡ (0, 1, 0)": [18, 19, 20, 21, 24, 25, 27, 29, 40, 41, 47, 52, 75, 84, 103, 107, 109, 121, 206, 214, 223, 230, 237, 245, 253, 254, 262, 267, 270, 272, 279, 280, 282, 289, 290, 295], "q = (0, 0, 1/2)": [20, 20, 20, 20, 23, 23, 36, 36, 42, 42, 48, 48, 81, 81, 103, 103, 112, 112, 213, 213, 214, 214, 246, 246, 258, 258, 268, 268, 273, 273, 281, 281, 288, 288, 290, 290], "q = (1/2, 1/2, 0)": [21, 23, 24, 24, 25, 30, 33, 38, 38, 43, 49, 54, 74, 90, 100, 104, 108, 116, 209, 224, 232, 238, 245, 250, 251, 256, 260, 265, 268, 271, 277, 281, 285, 288, 289, 291], "q = (1, 0, 1/2) ≡ (0, 1, 1/2)": [22, 22, 24, 24, 28, 28, 35, 35, 41, 41, 50, 50, 88, 88, 103, 103, 110, 110, 230, 230, 238, 238, 247, 247, 252, 252, 255, 255, 266, 266, 280, 280, 286, 286, 288, 288]}, "dispersion_cm-1": {"(ζ, 0, 0)": {"ζ = 0": [0, 0, 0, 19, 21, 22, 26, 32, 33, 42, 43, 47, 52, 98, 104, 104, 109, 118, 190, 193, 228, 229, 243, 251, 256, 259, 264, 266, 270, 275, 275, 287, 288, 289, 289, 296], "ζ = 1/2*": [14, 20, 21, 26, 29, 29, 32, 33, 39, 43, 51, 52, 75, 94, 99, 102, 108, 116, 208, 214, 239, 239, 246, 249, 252, 252, 258, 264, 271, 273, 278, 283, 285, 286, 290, 292], "ζ = 1": [18, 19, 20, 21, 24, 25, 27, 29, 40, 41, 47, 52, 75, 84, 103, 107, 109, 121, 206, 214, 223, 230, 237, 245, 253, 254, 262, 267, 270, 272, 279, 280, 282, 289, 290, 295]}, "(0, ζ, 0)": {"ζ = 0": [0, 0, 0, 19, 21, 22, 26, 32, 33, 40, 43, 49, 52, 99, 103, 104, 108, 118, 190, 193, 228, 229, 245, 248, 255, 261, 261, 267, 270, 275, 276, 288, 288, 289, 290, 296], "ζ = 1/2*": [13, 18, 21, 23, 26, 27, 29, 32, 37, 41, 42, 51, 52, 95, 103, 106, 109, 119, 196, 206, 227, 238, 243, 243, 247, 257, 261, 267, 269, 272, 276, 284, 286, 287, 294, 295], "ζ = 1": [18, 19, 20, 21, 24, 25, 27, 29, 40, 41, 47, 52, 75, 84, 103, 107, 109, 121, 206, 214, 223, 230, 237, 245, 253, 254, 262, 267, 270, 272, 279, 280, 282, 289, 290, 295]}, "(0, 0, ζ)": {"ζ = 0": [0, 0, 0, 19, 21, 22, 26, 32, 35, 40, 43, 47, 53, 98, 103, 104, 109, 118, 193, 193, 228, 229, 244, 249, 251, 259, 264, 266, 272, 275, 276, 287, 288, 289, 289, 296], "ζ = 1/4*": [13, 13, 19, 20, 23, 25, 34, 34, 44, 44, 46, 48, 53, 95, 103, 104, 110, 115, 199, 200, 224, 225, 246, 249, 251, 260, 265, 268, 271, 272, 276, 286, 288, 290, 290, 293], "ζ = 1/2": [20, 20, 20, 20, 23, 23, 36, 36, 42, 42, 48, 48, 81, 81, 103, 103, 112, 112, 213, 213, 214, 214, 246, 246, 258, 258, 268, 268, 273, 273, 281, 281, 288, 288, 290, 290]}}, "density_of_states": {"bin_width_cm-1": 20, "percent_of_modes": [5, 20, 9, 2, 4, 10, 0, 0, 0, 0, 3, 8, 12, 12, 14]}, "mean_frequency_cm-1": 157, "mean_frequency_by_element_cm-1": {"Hg": 55, "Cd": 98, "S": 244}, "debye_temperature_of_the_mean_frequency_K": 300, "widest_gap_cm-1": 69, "branch_groups": [{"branches": 18, "range_cm-1": [0, 121], "kinetic_energy_percent": {"Hg": 63, "Cd": 29}}, {"branches": 18, "range_cm-1": [190, 296], "kinetic_energy_percent": {"S": 93}}], "zero_point_energy_meV_per_atom": 29.1, "vibrational_free_energy_meV_per_atom": {"50 K": 26, "100 K": 18, "200 K": -10, "298 K": -49, "600 K": -210, "1000 K": -484}, "vibrational_entropy_J_per_K_mol_atoms": {"50 K": 11.1, "100 K": 20.1, "200 K": 33.4, "298 K": 42.4, "600 K": 59.2, "1000 K": 71.8}, "isochoric_heat_capacity_J_per_K_mol_atoms": {"50 K": 10.4, "100 K": 16.1, "200 K": 21.7, "298 K": 23.3, "600 K": 24.5, "1000 K": 24.8}, "isochoric_specific_heat_at_298_K_J_per_g_K": 0.23, "mean_on_site_force_constant_N_per_m": {"Hg": 68, "Cd": 96, "S": 119}, "rms_displacement_along_one_axis_at_298_K_Å": null, "rms_displacement_along_one_axis_at_0_K_Å": null, "rms_displacement_by_axis_at_298_K_Å": null}, "ground_state": {"method": "r²SCAN+rVV10", "program": "dft", "energy_above_hull_meV_per_atom": 32, "magnetic_order": "none"}, "notes_on_the_results": {"notes": ["No mode is imaginary at the wavevectors that were calculated. Between them the interpolation dips to 7i cm⁻¹ in a few modes, which is probably its own error.", "The optical frequencies at Γ are without the shift of the longitudinal modes, which takes none above the highest.", "The zone's boundary is listed only where a wave doubles the cell. The softest mode there has 93% of its kinetic energy on Hg. Hg moves furthest.", "The displacements are unsettled and may be far off, and the sums at 50 to 200 K are less sure than the rest, since they rest on the longest waves, which the interpolation makes too soft.", "The dispersion's lines are in the reciprocal axes of the conventional cell, and run from Γ up to the wave that doubles the primitive cell. A point with * is interpolated, which is least sure for the lowest branches, and can make a real mode imaginary. At ζ = 0 the longitudinal modes have their shift for that direction. Here the interpolation may well make the lowest modes too soft.", "The remaining notes are on the crystal's structure and ground state.", "In r²SCAN+rVV10, a gap as narrow as this crystal's is often half the real one, or less."]}, "run_times": {"this_property": ["r²SCAN+rVV10 single point, 163 runs: from 19 s (12 atoms, 192 k-points) to 1.7 min (24 atoms, 96 k-points) on 16 vCPUs (AMD EPYC), summing to 2.1 h.", "r²SCAN DFPT permittivity and Born charges with their ground state (12 atoms, 135 k-points, further k-points of its own for the field's response): 2.2 min on 16 vCPUs (AMD EPYC).", "phonopy, phonon spectrum and thermal properties from given force constants (12 atoms): 4 s on 4 vCPUs (AMD EPYC).", "phonopy, phonon density of states from given force constants (12 atoms): 3 s on 4 vCPUs (AMD EPYC).", "phonopy, phonon dispersion from given force constants (12 atoms): 2 s on 4 vCPUs (AMD EPYC).", "Together these used 35 vCPU-hours."]}}